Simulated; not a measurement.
{"material": "MgLa on ZnO(000-1)", "family": "contacts to zinc oxide and gallium oxide", "design": {"semiconductor": "ZnO", "face": "(000-1)", "contact": "MgLa"}, "name": "MgLa on ZnO(000-1)", "semiconductor": "ZnO", "semiconductor_face": "(000-1)", "contact": "MgLa", "contact_structure": "relaxed from COD 1523871", "contact_space_group": "Pm-3m", "spin": "none, so any magnetic order is left out", "terminating_element": null, "segregated_element": null, "method": "Periodic cells of alternating semiconductor and contact, each with two interfaces and its own orientation of the contact, which takes the strain. The learned potential PET-MAD chose each cell's endings and arrangement. Our DFT code then relaxed all but the semiconductor's middle in r²SCAN (PAW, 480 eV). A barrier joins r²SCAN's Fermi level to the bulk's HSE06 band edges through the electrostatic potential in that middle, with spin–orbit coupling in the valence edge. It is the named face's, and the interface energy is the mean of that face's and the opposite one's. The interface energy is against the bulk semiconductor and the strained contact, whose strain energy is the learned potential's, at the chemical potentials given, which are in the middle of any range that is left free, and against the pure element for any added atoms. That with no reservoir has each cell at the potentials that favour it least, of those that the two crystals allow. A relaxation has settled once its forces are under 0.12 eV/Å and the next step promises under 0.03 eV, or once they are under 0.35 eV/Å and two steps have gained under 0.03 eV.", "check_against_measurements": {"summary": "This method failed its comparison with measurements on such contacts. Against published electron barriers of 28 contacts on ZnO and β-Ga₂O₃, it was 0.57 eV off (root mean square), and 0.28 eV too low on average. The difference between two contacts was 0.75 eV off, which is worse than the 0.25 eV of predicting none, as it makes barriers vary with the metal far more than measured ones do. Compounds and interface energies are unchecked. That comparison came before the search was made to favour stoichiometric faces, and a rerun of most of its cases was still worse than predicting none. The calculated gaps of ZnO and β-Ga₂O₃ are only 2.50 and 4.19 eV, against a measured 3.35 (as quoted in Allen's thesis, University of Canterbury, 2008) and 4.88 (as quoted by Mock et al., Physical Review B 96, 245205, 2017), so hole barriers are probably too low. So these values are this method's, and aren't known to be a real contact's.", "properties": {}}, "notes": ["on this polar face the barrier is rough, as the potential's slope in the semiconductor's middle is followed in a straight line to the face", "every interface is clean and at 0 K; the search lets the outer 3 to 4 Å of each crystal mix, which for a reactive metal can take up most or all of the contact, as that may be only 11 Å thick", "the search is short and can miss the lowest arrangement, and the barriers have no image lowering or band bending", "the k-mesh is shifted to leave out the zone's centre, so states at a band's very edge aren't sampled; a negative barrier means that the Fermi level lies in the band, and its size is rough", "VASP supplied the band edges' small steps from the k-mesh to the true extrema, and the spin–orbit shift", "in choosing the cells, any more or less O than a stoichiometric face has was priced at whichever end of the semiconductor's range of chemical potentials favours it least", "the search could add or remove outer atoms, so the element that meets the contact needn't be the one that usually ends this face"], "caution": "Some of these results are doubtful; see the notes after them.", "electron_barrier_eV": -0.0, "hole_barrier_eV": 2.5, "hse06_band_gap_eV": 2.5, "interface_energy_J_per_m2": -8.1, "interface_energy_with_no_reservoir_J_per_m2": -5.69, "values_are": "means over the cells", "cells_without_a_result": 0, "barrier_standard_error_eV": 0.27, "barrier_standard_error_is": "from the 0.27 eV by which such a contact's cells usually scatter", "chemical_potentials_against_the_elements_eV": {"Zn": -1.64, "O": -1.64, "Mg": -0.13, "La": -0.13}, "cells": [{"contact_face": "(111)", "contact_strains_percent": [-0.3, -0.3], "area_angstrom2": 27.3, "formula": "La6Mg6O32Zn27", "electron_barrier_eV": -0.0, "hole_barrier_eV": 2.5, "interface_energy_J_per_m2": -8.1, "rough_electron_barrier_at_the_opposite_face_eV": -0.19, "k_mesh": [6, 6, 1], "largest_force_eV_per_angstrom": 0.052, "relaxation_settled": true, "thickest_mixed_layer_angstrom": 5.3, "contact_atoms": 12, "contact_atoms_over_3.6_angstrom_from_the_semiconductors": 0, "structure_from_the_learned_potential": {"lattice_angstrom": [[4.858, 2.805, 0.0], [-4.858, 2.805, 0.0], [1.363, 0.305, 37.391]], "species": ["O", "O", "Mg", "O", "O", "La", "O", "Mg", "O", "O", "La", "Zn", "Zn", "Zn", "Zn", "O", "O", "O", "Zn", "Zn", "Zn", "Zn", "Zn", "O", "O", "O", "Zn", "Zn", "Zn", "O", "O", "O", "Zn", "Zn", "Zn", "O", "O", "O", "Zn", "Zn", "Zn", "O", "O", "O", "Zn", "Zn", "Zn", "O", "O", "O", "Zn", "Zn", "Zn", "O", "O", "O", "Zn", "Zn", "Mg", "Zn", "O", "La", "O", "O", "Mg", "La", "O", "Mg", "La", "Mg", "La"], "cartesian_positions_angstrom": [[-2.846, 2.702, -17.808], [0.093, 1.98, -17.331], [-4.107, 3.035, -16.274], [3.759, 2.339, -16.014], [1.451, 4.099, -15.355], [-0.647, 2.896, -14.983], [1.268, 1.348, -14.666], [2.69, 2.763, -14.364], [-1.711, 1.476, -13.166], [-0.876, 4.448, -13.249], [-3.659, 2.664, -12.886], [-1.701, 5.751, -11.594], [1.047, 2.525, -10.401], [-4.672, 2.748, -10.012], [-1.639, 0.974, -7.855], [1.619, 2.806, -7.478], [-0.015, -0.023, -7.547], [-1.622, 2.862, -7.548], [1.647, 0.992, -8.278], [0.019, 3.67, -8.353], [-1.62, 2.839, -5.529], [0.008, -0.011, -5.53], [1.604, 2.8, -5.482], [1.612, 0.93, -4.918], [-1.615, 0.951, -4.948], [-0.006, 3.747, -4.912], [1.619, 0.935, -2.929], [-1.619, 0.935, -2.929], [0.0, 3.74, -2.929], [-1.619, 2.805, -2.296], [0.0, 0.0, -2.296], [1.619, 2.805, -2.296], [-1.619, 2.805, -0.316], [0.0, 0.0, -0.316], [1.619, 2.805, -0.316], [1.619, 0.935, 0.316], [-1.619, 0.935, 0.316], [0.0, 3.74, 0.316], [1.619, 0.935, 2.296], [-1.619, 0.935, 2.296], [0.0, 3.74, 2.296], [-1.619, 2.805, 2.929], [0.0, 0.0, 2.929], [1.619, 2.805, 2.929], [-1.619, 2.804, 4.881], [0.002, -0.01, 4.907], [1.617, 2.8, 4.902], [1.629, 0.928, 5.545], [-1.62, 0.943, 5.535], [-0.008, 3.726, 5.551], [-1.615, 0.99, 7.486], [-3.2, 3.715, 7.503], [-0.043, 3.687, 7.514], [0.006, 5.589, 8.036], [1.626, 2.805, 8.081], [-1.63, 2.798, 8.326], [-0.176, 0.027, 9.97], [1.903, 2.838, 10.007], [-1.864, 2.928, 10.35], [0.449, 3.406, 11.88], [-1.451, 2.797, 12.401], [3.564, 3.24, 12.706], [1.508, 2.252, 13.258], [0.54, 4.801, 13.36], [-2.882, 3.25, 13.843], [0.624, 3.292, 15.15], [0.87, 0.848, 15.64], [3.808, 3.467, 16.409], [-2.741, 3.463, 17.545], [0.326, 3.29, 18.72], [3.558, 3.436, 19.948]]}, "structure_relaxed_in_r2scan": {"lattice_angstrom": [[4.858, 2.805, 0.0], [-4.858, 2.805, 0.0], [1.35, 0.354, 37.524]], "species": ["O", "O", "Mg", "O", "O", "La", "O", "Mg", "O", "O", "La", "Zn", "Zn", "Zn", "Zn", "O", "O", "O", "Zn", "Zn", "Zn", "Zn", "Zn", "O", "O", "O", "Zn", "Zn", "Zn", "O", "O", "O", "Zn", "Zn", "Zn", "O", "O", "O", "Zn", "Zn", "Zn", "O", "O", "O", "Zn", "Zn", "Zn", "O", "O", "O", "Zn", "Zn", "Zn", "O", "O", "O", "Zn", "Zn", "Mg", "Zn", "O", "La", "O", "O", "Mg", "La", "O", "Mg", "La", "Mg", "La"], "cartesian_positions_angstrom": [[-2.906, 2.732, -17.868], [0.03, 2.02, -17.266], [-4.12, 3.034, -16.278], [3.752, 2.313, -16.071], [1.473, 4.108, -15.383], [-0.636, 2.906, -14.96], [1.292, 1.338, -14.673], [2.697, 2.776, -14.388], [-1.68, 1.515, -13.218], [-0.87, 4.505, -13.242], [-3.621, 2.691, -12.868], [-1.739, 5.686, -11.659], [0.994, 2.49, -10.458], [-4.755, 2.787, -9.971], [-1.647, 0.959, -7.903], [1.629, 2.779, -7.454], [-0.017, -0.04, -7.547], [-1.608, 2.846, -7.553], [1.663, 0.976, -8.304], [0.048, 3.651, -8.358], [-1.616, 2.834, -5.552], [0.014, -0.015, -5.55], [1.607, 2.793, -5.486], [1.616, 0.919, -4.903], [-1.607, 0.947, -4.93], [-0.005, 3.743, -4.899], [1.619, 0.935, -2.929], [-1.619, 0.935, -2.929], [0.0, 3.74, -2.929], [-1.619, 2.805, -2.296], [0.0, 0.0, -2.296], [1.619, 2.805, -2.296], [-1.619, 2.805, -0.316], [0.0, 0.0, -0.316], [1.619, 2.805, -0.316], [1.619, 0.935, 0.316], [-1.619, 0.935, 0.316], [0.0, 3.74, 0.316], [1.619, 0.935, 2.296], [-1.619, 0.935, 2.296], [0.0, 3.74, 2.296], [-1.619, 2.805, 2.929], [0.0, 0.0, 2.929], [1.619, 2.805, 2.929], [-1.623, 2.797, 4.884], [-0.004, -0.015, 4.916], [1.614, 2.797, 4.91], [1.626, 0.921, 5.526], [-1.624, 0.939, 5.527], [-0.015, 3.718, 5.539], [-1.628, 0.974, 7.494], [-3.21, 3.705, 7.494], [-0.053, 3.678, 7.518], [-0.004, 5.58, 8.008], [1.615, 2.791, 8.052], [-1.644, 2.786, 8.303], [-0.134, 0.026, 9.954], [1.863, 2.722, 9.995], [-1.868, 2.907, 10.317], [0.456, 3.475, 11.845], [-1.439, 2.809, 12.385], [3.598, 3.3, 12.706], [1.555, 2.312, 13.289], [0.556, 4.831, 13.378], [-2.874, 3.302, 13.822], [0.69, 3.321, 15.162], [0.924, 0.838, 15.647], [3.951, 3.495, 16.48], [-2.712, 3.459, 17.572], [0.281, 3.255, 18.878], [3.494, 3.457, 20.09]]}}], "notes_on_the_results": {"notes": ["in cell 1 one or more of the contact's atoms have at least four O neighbours, as in their oxide, which the mixed layer's thickness can miss; the barrier is that of this reacted interface", "in cell 1 the two interfaces together hold much more O than the semiconductor's formula gives, as the search could add and remove atoms; a real contact with less O to draw on could have another barrier", "in cell 1 none of the contact's atoms is clear of the semiconductor's, so the Fermi level is the reacted layer's, which needn't be a metal", "at electron barriers under 0.37 eV the Fermi level is inside r²SCAN's own conduction band, whose electrons may hold the barrier up", "in its cell the two crystals have mixed, so the interface isn't abrupt: the barrier there is that of the mixed layer found, and not of the contact's own crystal and face, and the interface energy includes the heat of that reaction, as far as this thin cell and short search let it go", "the search could add or remove atoms at the chemical potentials given, as if from a reservoir, and the interface energy includes what that gained; had the two crystals been their only source, with pure elements left over, the same cells would give −5.69 J/m², or less if those elements reacted in turn"]}, "run_times": ["structure search with the learned potential PET-MAD, 2 runs (71 to 109 atoms): 365 to 603 s each on 16 vCPUs (AMD EPYC).", "r²SCAN relaxation in our DFT code (71 atoms): 97 s on 16 vCPUs (AMD EPYC).", "r²SCAN single point in our DFT code (71 atoms): 121 s on 16 vCPUs (AMD EPYC)."]}